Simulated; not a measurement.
{"formula": "SnSb4Te7", "space_group": "P2_1/m", "property": "relaxed structure and formation energy", "method": {"name": "r²SCAN+rVV10", "program": "dft", "known_error": "On layered crystals in our tests, it missed measured formation enthalpies by 0.08 eV per atom and volumes by 1.9% on average. Its competing phases and elements may have used any of our builds. Put on one zero, their energies agreed within 0.13 meV per atom in nine of ten, but about one magnetic run in fifty ended in another state."}, "notes": ["The values with spin–orbit coupling rest on a further run, with no atom moved. All the others leave it out.", "The hull is built from a list of measured and predicted phases of these elements, in the same method. Most of those were relaxed by a learned potential and then loosely by DFT, which in a few left the potential's cell as it was.", "A label such as Sb1 counts that element's sites, in the structure's order.", "The formation energy is relative to grey Sn, rhombohedral Sb and trigonal Te.", "Its band edges weren't searched for again with spin–orbit coupling, so its gap with that may be too wide. Its two gaps alone don't show whether spin–orbit coupling has inverted the bands.", "Without spin–orbit coupling, a narrow gap in r²SCAN+rVV10 of a compound of Sb, Te, Hg or Tl can be too wide as well as too narrow.", "With spin–orbit coupling a gap in r²SCAN+rVV10 is usually too narrow, unless the bands are inverted, so it needn't be nearer the real one than the gap without."], "caution": "Some of these results are doubtful; see the notes after them.", "values": {"formation_energy_eV_per_atom": -0.124, "energy_above_hull_meV_per_atom": 35, "cohesive_energy_eV_per_atom": 2.8, "band_gap_eV": 0.3, "gap_is_direct": false, "least_direct_gap_eV": 0.44, "density_g_per_cm3": 6.09, "volume_Å3_per_atom": 34.06, "magnetic_order": "none", "formation_energy_with_spin_orbit_eV_per_atom": -0.114, "band_gap_with_spin_orbit_eV": 0.2, "least_direct_gap_with_spin_orbit_eV": 0.34, "dimensions_of_bonding": 2, "is_polar": false, "nearest_neighbours_Å": {"Sb–Te": 2.82, "Sn–Te": 2.94}, "neighbours": {"Sn": "3 Te (1 at 2.94 and 2 at 3.01 Å) [SnTe₃ trigonal pyramid]", "Sb1": "5 Te (1 at 2.82, 2 at 2.97 and 2 at 3.32 Å)", "Sb2": "6 Te (3 at 2.85 to 2.93 and 3 at 3.29 to 3.46 Å)", "Sb3 and Sb4": "6 Te at 2.93 to 3.24 Å [SbTe₆ octahedron, uneven bonds, angles 82 to 102°]", "Te1, Te2 and Te5": "3 Sb at 2.93 to 3.23 Å", "Te3": "1 Sn at 2.94 Å and 5 Sb (2 at 3.11, 2 at 3.29 and 1 at 3.46 Å)", "Te4": "5 Sb (1 at 2.82, 2 at 3.24 and 2 at 3.32 Å)", "Te6": "1 Sb at 2.85 Å and 2 Sn at 3.01 Å", "Te7": "3 Sb (1 at 2.93 and 2 at 2.97 Å)"}, "lowest_mixture_of_other_formulas": [{"formula": "SnSb6Te10", "space_group": "R-3m", "share_of_atoms": 0.944, "formation_energy_eV_per_atom": -0.151, "structure_is_by_analogy": true}, {"formula": "SnTe", "space_group": "Fm-3m", "share_of_atoms": 0.056, "formation_energy_eV_per_atom": -0.283, "structure_is_from": "the Materials Project"}], "energy_above_that_mixture_meV_per_atom": 35}, "measured": ["Measured on SnSb4Te7 (P-3m1): formation enthalpy -202.4 kJ/mol (298 K, EMF measurements)."], "structure": {"cell": {"a": 11.469, "b": 4.255, "c": 17.214, "beta": 103.36}, "sites": [["Sn", "2e", 0.1396, 0.25, 0.2842], ["Sb", "2e", 0.4169, 0.25, 0.8856], ["Sb", "2e", 0.5302, 0.25, 0.6116], ["Sb", "2e", 0.848, 0.25, 0.0289], ["Sb", "2e", 0.8424, 0.25, 0.4716], ["Te", "2e", -0.0066, 0.25, 0.8899], ["Te", "2e", 0.0507, 0.25, 0.6159], ["Te", "2e", 0.2891, 0.25, 0.448], ["Te", "2e", 0.3647, 0.25, 0.0377], ["Te", "2e", 0.6024, 0.25, 0.3299], ["Te", "2e", 0.7017, 0.25, 0.7605], ["Te", "2e", 0.7605, 0.25, 0.1759]], "relaxed_in": "r²SCAN+rVV10", "before_relaxation": {"source": "a guess, made by putting other elements into another crystal's structure, and relaxing or resizing it with learned potentials", "space_group": "P2_1/m", "cell": {"a": 11.898, "b": 4.302, "c": 17.24, "beta": 103.76}, "sites": [["Sn", "2e", 0.1488, 0.25, 0.2863], ["Sb", "2e", 0.4138, 0.25, 0.8903], ["Sb", "2e", 0.5267, 0.25, 0.6155], ["Sb", "2e", 0.8458, 0.25, 0.0246], ["Sb", "2e", 0.846, 0.25, 0.4757], ["Te", "2e", 0.0046, 0.25, 0.8938], ["Te", "2e", 0.0501, 0.25, 0.6143], ["Te", "2e", 0.2906, 0.25, 0.4502], ["Te", "2e", 0.3701, 0.25, 0.0428], ["Te", "2e", 0.5994, 0.25, 0.3268], ["Te", "2e", 0.7039, 0.25, 0.7614], ["Te", "2e", 0.7583, 0.25, 0.1696]]}}, "notes_on_the_results": {"notes": ["DFT reaches this structure both by itself and after a learned potential has taken the relaxation's first steps. No distortion of lower symmetry was looked for, except any that an order of spins or orbitals brings, so the crystal may be unstable against one.", "With a gap as narrow as this crystal's, r²SCAN+rVV10 can put the wrong valley lowest, as it does in Ge.", "Through its 3 Te, Sn shares edges with 2 Sb, and corners with 2 Sn (Sn–Te–Sn 90°) and 3 Sb. Through its 5 to 6 Te, each Sb shares edges with 0 to 2 Sn and 7 Sb, and corners with 0 to 2 Sn and 2 Sb (Sb–Te–Sb 170 to 177°).", "The strongest bonds, judged by their lengths, form layers, and the shortest contact between those is Te–Te at 3.54 Å.", "Another structure of this formula, one built by analogy with a form of GeSb₄Te₇, in space group P-3m1, lies 35 meV per atom below the crystal. That structure has a formation energy of −0.158 eV per atom and 32.3 Å³ per atom, and is listed with 12 atoms in its primitive cell. On its own mesh of k-points, that structure's gap is 0.6 eV in r²SCAN+rVV10 (a full calculation, which looks between those k-points, may find it up to 1 eV narrower, or closed).", "No moments survive from a start with parallel spins.", "The band gap is indirect, from a point near k = (0.18, 0, 0.26) to the zone-boundary point k = (0.5, 0, 0). At their nearest, the two edges' k-points lie 0.19 Å⁻¹ apart. The least direct gap lies at the zone-boundary point k = (0.5, 0, 0). Here k is in the reciprocal axes of the conventional cell."]}, "run_times": {"relaxation_and_ground_state": ["The learned potential PET-MAD, first guess at the structure, which DFT may not use (24 atoms): 16 s on 4 vCPUs (Intel Xeon).", "r²SCAN+rVV10 single point, 2 runs (24 atoms, 12 k-points, spin-polarised): 16 to 28 s each on 16 vCPUs.", "r²SCAN+rVV10 single point (24 atoms, 16 k-points): 35 s on 4 vCPUs (Intel Xeon).", "r²SCAN+rVV10 relaxation, 4 runs (24 atoms): from 18 s (24 k-points, 2 steps) to 72 s (60 k-points, 8 steps) on 16 vCPUs (Intel Xeon), summing to 3.0 min.", "r²SCAN+rVV10 single point with band energies, 4 runs (24 atoms, 30 k-points): from 23 s (bands at 11 k-points) to 50 s (bands at 66 k-points) on 16 vCPUs (Intel Xeon), summing to 2.6 min.", "r²SCAN+rVV10+SOC single point with band energies (24 atoms, 16 k-points, bands at 15 k-points): 94 s on 16 vCPUs (AMD EPYC).", "Together these used 2.2 vCPU-hours."]}}